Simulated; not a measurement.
{"formula": "C12H21CuN2Si", "space_group": "P-1", "property": "effective masses", "method": {"name": "r²SCAN+rVV10 without spin–orbit coupling or phonons, as the bare bands' conductivity masses, averaged over each edge's carriers at 300 K", "program": "The DFT code and BoltzTraP2 26.3.1"}, "notes": ["A carrier's mass is the harmonic mean over directions.", "The distance to the next band is the least at one k-point, among the states within 0.1 eV of the edge.", "A density-of-states mass gives the effective density of states at 300 K, and can lie under the conductivity mass where a band isn't parabolic.", "Values are capped at 50 mₑ. A heavier mass is only rough, and the interpolation's noise can make it far too light.", "Coordinates of k are in the reciprocal axes of the conventional cell.", "The remaining notes are on the crystal's structure and ground state.", "In a crystal of molecules, the gap in r²SCAN+rVV10 was typically 35 to 45% narrower than by G₀W₀ in our tests."], "caution": "Some of these results are doubtful; see the notes after them.", "structure": {"cell": {"a": 8.065, "b": 8.372, "c": 10.676, "alpha": 93.93, "beta": 98.32, "gamma": 112.81}, "sites": [["N", "2i", 0.0065, 0.3566, 0.3142], ["N", "2i", 0.3077, 0.6069, 0.6251], ["H", "2i", 0.0923, 0.9332, 0.2239], ["H", "2i", 0.0461, 0.6621, 0.1497], ["H", "2i", 0.0767, 0.0733, 0.3507], ["H", "2i", 0.1113, 0.0379, 0.7741], ["H", "2i", 0.1745, 0.4195, 0.7403], ["H", "2i", 0.1956, 0.0417, 0.0424], ["H", "2i", 0.2359, 0.8707, 0.4714], ["H", "2i", 0.1974, 0.6898, 0.2936], ["H", "2i", 0.2842, 0.7655, 0.1548], ["H", "2i", 0.2094, 0.0177, 0.5848], ["H", "2i", 0.2707, 0.8059, 0.9209], ["H", "2i", 0.3771, 1.0055, 0.8623], ["H", "2i", 0.3448, 0.379, 0.671], ["H", "2i", 0.3301, 0.5806, 0.0021], ["H", "2i", 0.3369, 0.2964, 0.929], ["H", "2i", 0.4119, 0.546, 0.8022], ["H", "2i", 0.4244, 1.0067, 0.591], ["H", "2i", 0.4136, 0.2117, 0.3149], ["H", "2i", 0.4808, 0.8557, 0.8681], ["H", "2i", 0.4456, 0.3978, 0.4188], ["H", "2i", 0.4961, 0.7691, 0.5197], ["Cu", "2i", 0.1435, 0.4832, 0.4681], ["Si", "2i", 0.2174, 0.7609, 0.684], ["C", "2i", 0.038, 0.0297, 0.2477], ["C", "2i", 0.0975, 0.3416, 0.2143], ["C", "2i", 0.1085, 0.1817, 0.1752], ["C", "2i", 0.1783, 0.6606, 0.1896], ["C", "2i", 0.1823, 0.4871, 0.1512], ["C", "2i", 0.1923, 0.1669, 0.0722], ["C", "2i", 0.2672, 0.468, 0.0499], ["C", "2i", 0.2709, 0.3087, 0.0085], ["C", "2i", 0.2766, 0.9286, 0.5718], ["C", "2i", 0.3093, 0.4802, 0.7154], ["C", "2i", 0.3487, 0.8661, 0.8486], ["C", "2i", 0.4965, 0.6977, 0.601]], "relaxed_in": "r²SCAN+rVV10", "starting_structure": "a measured one from the Crystallography Open Database"}, "values": {"electron_mass_mₑ": 3.3, "electron_masses_by_direction_mₑ": {"at 5° from c": 1.8, "along b": 4.0, "normal to the bc plane": 8.9}, "electron_density_of_states_mass_mₑ": 4.7, "effective_density_of_conduction_states_at_300_K_per_cm3": 2.6e+20, "conduction_bottom_at": "Γ", "distance_to_the_next_conduction_band_eV": 0.08, "hole_mass_mₑ": 35, "hole_masses_by_direction_mₑ": {"at 20° from a": 18, "at 12° from [101]": 34, "normal to the ac plane": "over 50"}, "hole_density_of_states_mass_mₑ": 15, "effective_density_of_valence_states_at_300_K_per_cm3": 1.4e+21, "valence_top_at": "near k = (0.4, −0.07, 0.08)", "distance_to_the_next_valence_band_eV": 0.05}, "ground_state": {"method": "r²SCAN+rVV10", "program": "dft", "energy_above_hull_meV_per_atom": 152, "magnetic_order": "none"}, "notes_on_the_results": {"notes": ["Holes, whose edge lies at a point near k = (0.4, −0.07, 0.08): 18.0 mₑ at 20° from a, 34.3 at 12° from [101] and 440 normal to the ac plane, with a harmonic mean of 34.5. Their density-of-states mass, with all bands and valleys, is 14.7 mₑ. At the edge's own wavevector, the next band lies 0.11 eV lower. Among the states within 0.1 eV of the edge, that vertical distance falls to about 0.05 eV.", "HSE06 puts the valence top at Γ, so the holes' masses may differ from these.", "The remaining notes are on the crystal's structure and ground state.", "Its volume ends 6% smaller than in the measured structure from which it began. The calculation leaves out thermal and zero-point expansion."], "on_the_method": {"known_error": "We have no test on crystals of molecules or on bands as narrow as its electrons' and holes', whose masses depend strongly on the functional, and whose real carriers often hop as small polarons."}}, "run_times": {"this_property": ["r²SCAN+rVV10 single point with band energies, 6 runs (74 atoms, 18 k-points): from 16 s (bands at 2 k-points) to 2.8 min (bands at 320 k-points) on 16 vCPUs (Intel Xeon), summing to 8.4 min.", "BoltzTraP2, band interpolation and Boltzmann transport (74 atoms, 7 bands, 442 irreducible k-points): 7 s on 4 vCPUs (AMD EPYC).", "Together these used 2.2 vCPU-hours."]}}